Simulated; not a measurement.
{"formula": "CsK2Cd2Cl7", "space_group": "I4/mmm", "property": "electric field gradients and quadrupole couplings", "method": {"name": "r²SCAN+rVV10", "program": "dft", "known_error": "In our tests on 74 crystals, 83 quadrupole couplings of various elements lay typically 10% from the measured ones, and within 25% four times in five, though small ones can be far off."}, "notes": ["The gradients are for atoms at rest. Vzz is the tensor's principal value of largest size. A coupling is the size of eQVzz/h, for the isotope's tabulated quadrupole moment Q (Stone, IAEA, INDC(NDS)-0833, 2021). A site's number counts its element's sites in the structure's order.", "The remaining notes are on the crystal's structure and ground state.", "The gap of a halide in r²SCAN+rVV10 is typically 25 to 35% too narrow, by our tests."], "structure": {"cell": {"a": 5.193, "c": 25.756}, "sites": [["Cs", "2a", 0, 0, 0], ["K", "4e", 0, 0, 0.1804], ["Cd", "4e", 0, 0, 0.3969], ["Cl", "2b", 0, 0, 0.5], ["Cl", "4e", 0, 0, 0.2982], ["Cl", "8g", 0, 0.5, 0.1002]], "relaxed_in": "r²SCAN+rVV10", "starting_structure": "a calculated one from the Alexandria database"}, "values": {"sites": {"Cs": {"Vzz_1e21_V_per_m2": 1.52, "asymmetry": 0.0, "isotope": "133Cs", "quadrupole_coupling_size_MHz": 0.126, "highest_NQR_line_MHz": 0.027}, "K": {"Vzz_1e21_V_per_m2": -1.08, "asymmetry": 0.0, "isotope": "39K", "quadrupole_coupling_size_MHz": 1.58, "highest_NQR_line_MHz": 0.789}, "Cd": {"Vzz_1e21_V_per_m2": -2.73, "asymmetry": 0.0}, "Cl1": {"Vzz_1e21_V_per_m2": 11.9, "asymmetry": 0.0, "Vzz_axis": "along c (towards a neighbouring Cd)", "isotope": "35Cl", "quadrupole_coupling_size_MHz": 23.4, "highest_NQR_line_MHz": 11.7}, "Cl2": {"Vzz_1e21_V_per_m2": 7.9, "asymmetry": 0.0, "Vzz_axis": "along c (towards a neighbouring Cd)", "isotope": "35Cl", "quadrupole_coupling_size_MHz": 15.6, "highest_NQR_line_MHz": 7.8}, "Cl3": {"Vzz_1e21_V_per_m2": 11.1, "asymmetry": 0.13, "Vzz_axis": "at right angles to c (towards a neighbouring Cd)", "isotope": "35Cl", "quadrupole_coupling_size_MHz": 21.8, "highest_NQR_line_MHz": 11.0}}}, "ground_state": {"method": "r²SCAN+rVV10", "program": "dft", "energy_above_hull_meV_per_atom": 25, "magnetic_order": "none"}, "notes_on_the_results": {"notes": ["By Löwdin's projections, Cl1's p orbital along the axis of Vzz holds 1.80 electrons, and the two across it 1.90 each on average; Cl2's p orbital along the axis of Vzz holds 1.84 electrons, and the two across it 1.95 each on average; Cl3's p orbital along the axis of Vzz holds 1.81 electrons, and the two across it 1.93 each on average. These counts move charge from anions to cations, so they compare only between sites with like neighbours, and to about 0.03 electron. In our tests an imbalance of under 0.2 electron followed the gradient poorly."]}, "run_times": {"this_property": ["r²SCAN+rVV10 single point with electric field gradients (12 atoms, 100 k-points): 21 s on 4 vCPUs (Intel Xeon).", "r²SCAN+rVV10 single point (12 atoms, 100 k-points): 45 s on 4 vCPUs (Intel Xeon).", "Together these used 4.4 vCPU-minutes."]}}